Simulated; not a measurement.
{"series": "Te in place of Sb at the dislocations of AlSb", "what_changes": "the dislocation", "about": "These values are gathered from the members' own records, and the series may have further members that aren't given here. A pair of members is compared in the methods that have both. The methods disagree on it if two put it in opposite orders, each by more than any stated margin, and it's otherwise too close to tell if one is within that margin. Signs are counted likewise. A percentage is null where the mean size is within the margin. Agreement between methods doesn't show that they're right.", "quantities": [{"quantity": "the binding energy at the best place found, with the Fermi level at mid-gap unless a note says otherwise, in eV (positive for attraction)", "methods_and_checks": ["Plane-wave PAW DFT, on periodic arrays of dislocations 1 to 4 nm apart. r²SCAN relaxed the structures, and the other methods are single points. This kind of calculation missed its small check against measurements. In Si, r²SCAN binds neutral O 44% and neutral B 90% more strongly than measured, and neutral Au 53% more weakly, though measurements average over sites. A weaker check of sites, mostly against images of nitride alloys, passed with 9 of 10: in eight cases in GaN, AlN and diamond (four from one experiment) r²SCAN puts the solute on the observed side of the core, as its size alone would, and in GaN it picks the dislocation that gathers more Al, but not the one that gathers more Mg. Binding energies in other hosts, and the charge levels, are unchecked."], "members": [{"member": "30° Shockley partial (Al core)", "note": "Its charge is +1 at the core and +1 in the perfect crystal. Its record lists doubts."}, {"member": "30° Shockley partial (Sb core)", "note": "Its charge is −1 at the core and +1 in the perfect crystal. Its record lists doubts.", "r²SCAN": 1.02, "HSE06": 0.84, "dielectric-dependent r²SCAN hybrid": 1.0}, {"member": "90° Shockley partial (Al core; double period)", "note": "Its charge is +1 at the core and +1 in the perfect crystal. Its record lists doubts."}, {"member": "90° Shockley partial (Sb core; double period)", "note": "Its charge is −1 at the core and +1 in the perfect crystal. Its Fermi level is 40% of the way up the gap. Its record lists doubts."}]}]}